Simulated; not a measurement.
{"formula": "PbF2", "space_group": "Fm-3m", "property": "sound speeds, the Debye temperature, and rough estimates of the thermal conductivity", "method": {"name": "Christoffel's equation for sound, starting from the crystal as relaxed in r²SCAN", "program": "VASP 6.6.1", "run_in": "r²SCAN", "by_quantity": ["Debye temperature, longitudinal speed of sound, transverse speed of sound: r²SCAN, from the elastic constants"], "in_general": "The elastic constants, from strained cells in the ground state's own method, give the speeds and the Debye temperature. Cahill's model gives the conductivity of a glass, and Slack's formula a rough one for the crystal, with no scattering calculated and the anharmonicity guessed from Poisson's ratio. In our test on 51 measured crystals, with r²SCAN's elastic constants, Slack's was typically off by a factor of 2.6, either way. The ground state's own program gives the stresses. Our own scripts fit the elastic constants to them, and apply the published formulas."}, "values": {"longitudinal_sound_speed_of_a_polycrystal_in_km/s": 3.74, "shear_sound_speed_of_a_polycrystal_in_km/s": 1.77, "Debye_mean_of_the_sound_speeds_in_km/s": 1.99, "highest_sound_speed_in_any_direction_in_km/s": 3.8, "lowest_sound_speed_in_any_direction_in_km/s": 1.72, "acoustic_impedance_of_a_polycrystal_in_MRayl": 29.3, "Debye_temperature_from_the_elastic_constants_in_K": 229, "least_lattice_thermal_conductivity_at_300_K_by_Cahill's_model_in_W/(m_K)": 0.57, "lattice_thermal_conductivity_at_300_K_by_Slack's_formula_in_W/(m_K)": 2.6}, "structure": {"cell": {"a": 5.924}, "sites": [["Pb", "4a", 0, 0, 0], ["F", "8c", 0.25, 0.25, 0.25]], "relaxed_in": "r²SCAN", "starting_structure": "a measured one from the Crystallography Open Database"}, "notes_on_the_results": {"notes": ["Sound, from the elastic constants by VASP's r²SCAN: in a polycrystal 3.74 km/s lengthwise and 1.77 in shear, from a bulk modulus of 77.0 GPa, a shear modulus of 24.6 GPa and a density of 7.83 g/cm³. Its acoustic impedance is 29.3 MRayl.", "The three waves' speeds in km/s are 3.80, 1.72 and 1.72 along a. Over all directions they range from 1.72 to 3.80.", "Debye temperature: 229 K, from a mean speed of 1.99 km/s, which is over the single crystal's directions and weights the slowest waves most.", "Cahill's model gives 0.57 W/(m K) at 300 K for the conductivity that its lattice would have as a glass, which is roughly the least that it could have.", "Slack's formula gives 2.6 W/(m K) at 300 K, for 3 atoms in the primitive cell and a Grüneisen parameter of 2.18, which is only guessed from Poisson's ratio, 0.36. No scattering of phonons was calculated."]}, "run_times": {"this_calculation": ["The learned potential PET-OMat, finite-difference Hessian to precondition DFT's relaxation, 2 runs (3 atoms): 9 s each on 4 vCPUs (AMD EPYC).", "VASP, r²SCAN relaxation in a fixed cell for the elastic constants, 2 runs (3 atoms, 7×7×7 k-mesh, 2 steps): 57 to 60 s each on 4 vCPUs (Intel Xeon).", "Together these used 9.0 vCPU-minutes."]}}